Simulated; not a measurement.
{"material": "amorphous In₆₃Sn₂₀Ga₁₇ oxide", "family": "amorphous oxide semiconductors", "design": {"base": "In", "second": "Sn", "second_percent": 20, "third": "Ga", "third_percent": 17, "fourth": null, "fourth_percent": 0}, "nominal_atomic_percent": {"Ga": 6.54, "In": 24.23, "O": 61.54, "Sn": 7.69}, "method": "One cell of this glass, which learned potentials quenched from the melt and DFT then relaxed. One cell's values scatter about the glass's. Springs kept the hot anions from pairing. So fast a quench leaves more disorder than a real glass has, and the composition may really crystallise or unmix. VASP then calculated the cells in r²SCAN+rVV10 at one k-point, without spin. A cell counts as relaxed if no force is over 0.15 eV/Å. A learned potential proposes how the ions follow a strain or a field, and directions in which it slides are pinned. That can leave one cell's modulus a fifth too high. The moduli are Voigt's averages, an upper bound. Neighbours are counted within 1.32 times the cation's usual distance to its three nearest anions, and their means are over the cations. The mean bond length averages each kind of bond's median. The formation energy is from the elements' crystals and molecules, whose runs had their own cutoff and k-meshes, with no correction. The electrons' responses are plain r²SCAN's. The spectrum is of independent electrons on a finer mesh, with the empty bands raised by HSE06's shift. Tauc's line is fitted where α is 30,000 to 200,000 per cm, and no gap is given where it ends well below the cells' lowest transitions. The index is at 633 nm, from ε∞ in a finite field, with that spectrum's dispersion.", "check_against_measurements": {"summary": "Against measurements on dense films and bulk glasses of oxides and oxynitrides, this method's mean error, and its root-mean-square error in a change, were: density 1% low and 5% (45 cases); Young's modulus 18% low and 21% (29 cases); index 1% high and 3% (34 cases); dielectric constant κ 3% low and 37% (76 cases); Tauc gap 13% low and 23% (31 cases, and 1 with no value). Over amorphous materials of all sorts, they were 1% high and 2% for 50 bond lengths, and 1% high and 13% for 53 coordination numbers. No formation energy or thermal conductivity was compared.", "properties": {"density": {"bar": "met", "least_change_taken_as_resolved": "12%"}, "Young's modulus": {"bar": "missed, with an error in a change of 21% (23% among films), against a bar of 11% and 64% for predicting no change", "least_change_taken_as_resolved": "26%"}, "refractive index": {"bar": "missed, with an error in a change of 4.1% among films, against a bar of 3.5% and 19% for predicting no change", "least_change_taken_as_resolved": "7%"}, "dielectric constant κ": {"bar": "missed, with an error in a change of 37% (45% among films), against a bar of 15% and 90% for predicting no change", "least_change_taken_as_resolved": "57%"}, "mean bond length": {"bar": "missed, with an error in a change of 2.7% among films, against a bar of 2% and 22% for predicting no change", "least_change_taken_as_resolved": "4%"}, "mean coordination number": {"bar": "missed, with an error in a change of 13% (15% among films), against a bar of 10% and 69% for predicting no change", "least_change_taken_as_resolved": "17%"}}}, "atoms_in_the_cell": {"Ga": 7, "In": 25, "O": 64, "Sn": 8}, "density_g_per_cm3": 6.719, "youngs_modulus_gpa": 116.234, "mean_coordination": 5.65, "mean_bond_length_angstrom": 2.113, "formation_energy_ev_per_atom": -1.828, "bulk_modulus_gpa": 112.32, "shear_modulus_gpa": 43.778, "failures": [], "structure_from_the_learned_potential": {"cubic_cell_side_angstrom": 10.979, "positions_angstrom": {"Ga": [[3.52, 8.323, 5.842], [0.824, 8.648, 0.038], [10.763, 10.822, 8.629], [5.736, 9.601, 9.108], [5.263, 0.185, 1.03], [5.624, 6.192, 8.311], [2.596, 4.647, 9.391]], "In": [[7.845, 1.008, 7.916], [5.025, 2.637, 9.273], [8.228, 0.28, 0.137], [10.403, 9.366, 5.559], [2.298, 0.449, 6.138], [10.058, 2.297, 6.067], [4.903, 5.824, 4.845], [9.973, 6.121, 10.057], [2.76, 8.177, 2.292], [8.561, 5.029, 7.109], [10.89, 2.901, 9.757], [0.261, 10.97, 2.884], [6.653, 8.403, 5.901], [6.105, 3.01, 6.103], [3.34, 7.879, 9.528], [2.483, 3.833, 6.643], [2.485, 10.968, 9.833], [7.146, 7.501, 0.054], [7.759, 5.403, 3.745], [2.068, 2.912, 3.892], [6.156, 8.556, 2.741], [4.75, 0.282, 4.131], [9.829, 8.073, 2.351], [4.63, 5.211, 1.234], [8.146, 0.311, 4.191]], "O": [[9.885, 1.661, 3.95], [4.467, 1.721, 2.237], [1.565, 0.174, 7.99], [4.568, 9.948, 2.335], [7.35, 6.689, 7.758], [9.772, 0.774, 1.482], [3.979, 9.825, 8.863], [8.671, 8.299, 6.065], [1.152, 2.327, 5.816], [7.287, 1.927, 9.892], [8.888, 10.652, 9.201], [9.498, 6.441, 3.561], [3.899, 10.092, 5.655], [2.925, 6.477, 0.937], [1.053, 10.413, 4.782], [0.745, 9.139, 1.953], [0.112, 4.171, 2.71], [8.091, 3.56, 2.825], [6.254, 4.428, 8.922], [4.998, 7.269, 6.537], [6.919, 0.877, 1.807], [1.534, 1.835, 10.571], [8.161, 5.668, 0.185], [1.43, 5.168, 7.896], [6.508, 9.942, 4.385], [0.96, 4.674, 10.539], [4.149, 1.082, 10.745], [9.461, 3.158, 0.319], [10.021, 4.499, 5.624], [5.758, 1.564, 7.588], [3.527, 1.764, 4.964], [2.739, 4.023, 2.132], [3.873, 5.955, 8.991], [9.295, 4.304, 9.04], [7.95, 8.681, 1.629], [1.211, 6.682, 3.018], [3.746, 3.852, 10.759], [9.932, 6.608, 7.974], [3.755, 7.61, 4.106], [5.514, 4.593, 3.158], [3.083, 3.054, 8.451], [10.863, 6.989, 0.766], [8.145, 2.85, 6.847], [9.564, 9.762, 3.643], [6.34, 10.184, 10.769], [0.46, 10.284, 10.284], [5.647, 7.74, 9.529], [6.155, 3.674, 0.716], [10.301, 1.674, 8.22], [1.998, 4.797, 4.844], [0.439, 7.363, 5.616], [2.533, 8.085, 7.326], [2.716, 9.064, 0.231], [6.947, 9.622, 7.726], [10.605, 9.183, 7.676], [5.584, 7.062, 1.378], [4.468, 4.322, 6.187], [6.423, 1.761, 4.352], [6.995, 4.884, 5.58], [6.551, 7.098, 4.16], [1.181, 7.464, 9.561], [8.887, 8.049, 10.005], [1.582, 1.555, 2.388], [9.017, 0.309, 6.134]], "Sn": [[1.268, 5.427, 1.461], [2.896, 2.349, 0.949], [7.709, 3.885, 10.351], [8.7, 8.392, 8.082], [6.253, 2.741, 2.511], [0.845, 7.125, 7.578], [0.203, 5.706, 4.489], [9.797, 2.694, 2.214]]}}, "structure_relaxed_by_dft": {"cubic_cell_side_angstrom": 10.963, "positions_angstrom": {"Ga": [[3.508, 8.319, 5.845], [0.814, 8.635, 0.041], [10.731, 10.798, 8.607], [5.714, 9.606, 9.067], [5.258, 0.178, 1.034], [5.597, 6.171, 8.26], [2.587, 4.629, 9.388]], "In": [[7.836, 1.004, 7.909], [5.008, 2.612, 9.262], [8.229, 0.215, 0.153], [10.384, 9.356, 5.548], [2.288, 0.475, 6.131], [10.038, 2.302, 6.05], [4.871, 5.817, 4.83], [9.96, 6.097, 10.043], [2.78, 8.183, 2.278], [8.541, 5.016, 7.102], [10.877, 2.894, 9.739], [0.263, 10.959, 2.878], [6.648, 8.396, 5.875], [6.076, 3.01, 6.111], [3.341, 7.873, 9.515], [2.487, 3.831, 6.644], [2.465, 10.96, 9.818], [7.125, 7.501, 0.022], [7.758, 5.4, 3.765], [2.075, 2.922, 3.885], [6.161, 8.555, 2.726], [4.743, 0.296, 4.13], [9.805, 8.071, 2.338], [4.637, 5.207, 1.226], [8.13, 0.321, 4.185]], "O": [[9.869, 1.665, 3.938], [4.474, 1.713, 2.245], [1.548, 0.169, 7.972], [4.547, 9.922, 2.338], [7.346, 6.676, 7.766], [9.779, 0.785, 1.459], [3.953, 9.838, 8.825], [8.665, 8.265, 6.043], [1.143, 2.34, 5.8], [7.298, 1.9, 9.899], [8.859, 10.604, 9.178], [9.495, 6.43, 3.538], [3.874, 10.091, 5.634], [2.93, 6.477, 0.928], [1.046, 10.415, 4.782], [0.744, 9.125, 1.955], [0.136, 4.15, 2.716], [8.084, 3.564, 2.827], [6.24, 4.4, 8.895], [4.998, 7.261, 6.527], [6.927, 0.861, 1.826], [1.515, 1.827, 10.587], [8.123, 5.665, 0.156], [1.414, 5.153, 7.887], [6.493, 9.936, 4.372], [0.962, 4.656, 10.534], [4.139, 1.073, 10.734], [9.461, 3.198, 0.326], [9.996, 4.503, 5.599], [5.746, 1.54, 7.586], [3.552, 1.804, 4.986], [2.745, 4.026, 2.13], [3.863, 5.936, 8.989], [9.28, 4.283, 9.02], [7.943, 8.707, 1.591], [1.234, 6.676, 3.02], [3.755, 3.835, 10.748], [9.912, 6.586, 7.96], [3.74, 7.595, 4.106], [5.49, 4.578, 3.162], [3.06, 3.017, 8.446], [10.834, 6.956, 0.778], [8.124, 2.836, 6.828], [9.541, 9.758, 3.63], [6.323, 10.165, 10.744], [0.437, 10.27, 10.271], [5.623, 7.741, 9.493], [6.16, 3.665, 0.723], [10.262, 1.668, 8.212], [2.021, 4.808, 4.848], [0.455, 7.362, 5.608], [2.541, 8.051, 7.341], [2.715, 9.071, 0.224], [6.937, 9.611, 7.688], [10.601, 9.145, 7.661], [5.575, 7.067, 1.363], [4.473, 4.363, 6.248], [6.421, 1.768, 4.36], [6.972, 4.888, 5.584], [6.542, 7.092, 4.139], [1.174, 7.443, 9.557], [8.891, 8.038, 9.995], [1.633, 1.521, 2.407], [9.018, 0.297, 6.123]], "Sn": [[1.275, 5.426, 1.463], [2.902, 2.344, 0.956], [7.697, 3.865, 10.328], [8.688, 8.375, 8.067], [6.252, 2.739, 2.517], [0.836, 7.116, 7.576], [0.217, 5.706, 4.483], [9.784, 2.7, 2.206]]}}, "run_times": ["melt and quench on the learned potential PET-MAD-S 1.6 (with VASP's single points, to correct its pressure), 6 runs (99 to 104 atoms): 3,493 to 6,232 s each on 16 vCPUs (AMD EPYC).", "r²SCAN+rVV10 relaxation in VASP, 6 runs (99 to 104 atoms): 1,000 to 7,327 s each on 16 vCPUs (AMD EPYC, Intel Xeon).", "r²SCAN response to a field in VASP, 4 runs (99 to 104 atoms): 1,379 to 4,604 s each on 16 vCPUs (AMD EPYC, Intel Xeon).", "r²SCAN+rVV10 force constants in VASP, 4 runs (99 to 104 atoms): 1,376 to 1,921 s each on 16 vCPUs (AMD EPYC, Intel Xeon).", "r²SCAN+rVV10 elastic constants in VASP, 6 runs (99 to 104 atoms): 2,443 to 3,785 s each on 16 vCPUs (AMD EPYC, Intel Xeon).", "HSE06 levels in VASP, 4 runs (99 to 104 atoms): 222 to 450 s each on 16 vCPUs (AMD EPYC, Intel Xeon).", "r²SCAN optical spectrum in VASP, 4 runs (99 to 104 atoms): 1,074 to 3,209 s each on 16 vCPUs (AMD EPYC, Intel Xeon)."]}